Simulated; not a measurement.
{"material": "A free film of antipolar orthorhombic (Pbca) Hf0.5Zr0.5O2 with (010) faces, 8 layers of cations thick, at its crystal's own lattice, bare", "series": ["A free film of Hf0.5Zr0.5O2 with faces that come from the fluorite cube's {100}, 8 layers of cations thick, at its crystal's own lattice, bare. What changes is the phase and its face.", "A free film of antipolar orthorhombic (Pbca) Hf0.5Zr0.5O2 with (010) faces, at its crystal's own lattice, bare. What changes is the thickness.", "A free film of a compound in the phase antipolar orthorhombic (Pbca) with (010) faces, 8 layers of cations thick, at its crystal's own lattice, bare. What changes is the compound."], "method": "Plane-wave PAW DFT in VASP 6.6.1, with static nuclei and a 600 eV cutoff, on a neutral periodic film of Zr16Hf16O64 with 14 Å of vacuum and a dipole correction. It was cut from the crystal's r²SCAN+rVV10 structure (indexed on a cell of 10.023, 5.238 and 5.063 Å at 90.0°, 90.0° and 90.0°), with a face of 5.063 × 10.023 Å at 90.0°. Hf and Zr fill alternate planes, which cross the film. Energies are on a 2×1 k-mesh that is shifted off Γ. Levels are on a 2×2 one with Γ, which can miss a band's edge, and so are HSE06's energies, as differences from r²SCAN+rVV10's. One-shot HSE06 is HSE06's energy and levels on r²SCAN+rVV10's orbitals, without self-consistency. There is no vibrational energy, substrate or electrode. The learned potential PET-MAD, with an electrostatic term of ours, relaxed 2296 arrangements of a face on 5 cuts of the crystal, with the inside held, and then 85 whole films. It also relaxed 13 starts made from the forms that like films take at another thickness or strain, in a smaller cell or in a like compound, or from its own with Hf and Zr exchanged. With steps from PET-MAD, r²SCAN+rVV10 relaxed 3 structures, and this is the lowest that keeps the phase. The others ended +0.03 and +0.16 eV from it. No larger cell was searched, and no other phase unless this film or a like one fell into it. Every atom was free, with no symmetry. The other functionals' values are single points on that structure and on its crystal's. By our own marks, a film keeps its phase if at most a twentieth of its middle layers' bonds break, as few are new, and as vectors they lie within 0.35 Å of the crystal's on average. A bond that moves by over 1.2 Å counts as broken.", "known_errors": ["r²SCAN+rVV10's bare surface energies, as means over Wulff shapes, against 17 measured on oxides, nearly all by calorimetry on powders: 28% off on average (our mark is 25%), and 7 are too large in size; the changes between them are 79% off (mark 50%), and 37 of 49 go the right way. This missed our marks. The measurements disagree too: monoclinic ZrO2 has 3.45 J/m² by its heat of solution (Radha et al., 2009), and 1.93 by that of adsorbing water (Drazin and Castro, 2015).", "r²SCAN+rVV10's shifts of the outer atoms, against 18 from diffraction on TiO2, Al2O3, MgO and ZnO: 64% off on average (our mark is 40%), and 12 are too large in size; 16 of 18 have the right sign. This missed our marks.", "The crystals' ionisation energies in HSE06, one-shot or self-consistent, against 9 from photoemission on oxides and GaN: 7% off on average (our mark is 10%), and 3 are too large in size; the changes between them are 71% off (mark 50%), and 24 of 27 go the right way. This missed our marks.", "A search with twice the effort, from another seed, found a lower form, by over 0.02 J/m², in 0 of 40 bare films that keep their phase. The largest gain was 0.00 J/m², or 0% of their mean surface energy.", "The records give the forms so found, but a film with no such start may have missed as much.", "In PBEsol, Quantum ESPRESSO's energies for each area differ from VASP's by 1.1% on average, in 82 of our bare films.", "On average over the 306 of our bare Hf0.5Zr0.5O2 films that had both, one-shot HSE06 differs from self-consistent HSE06 by 0.2% in the energy for each area, +0.05 eV (+0.6%) in the ionisation energy and +0.13 eV (+2.4%) in the gap."], "thickness_at_the_crystal's_density_nm": 2.1, "r²SCAN+rVV10_phase": "Of the 140 bonds that its middle has as cut, it has broken 0, and it has made 0 new. As vectors they lie 0.04 Å from the crystal's. The coordination there is 6.8. So it keeps its phase.", "energies": {"about": "The film's energy over that of its crystal, for the area of its two faces, so it's their mean.", "surface_energy_J_per_m2": {"r²SCAN+rVV10": 2.09, "r²SCAN": 1.824, "PBEsol": 1.696, "LDA": 1.931, "one-shot HSE06": 1.658, "spread_as_percent_of_the_main_value": 21}, "the_compound's_usual_phase": "monoclinic (P2₁/c)", "the_film's_energy_over_that_phase's_crystal_meV_per_cation": {"r²SCAN+rVV10": 435.3, "r²SCAN": 402.0, "PBEsol": 376.7, "LDA": 409.1, "one-shot HSE06": 382.9}, "its_own_crystal's_part_of_that_meV_per_cation": {"r²SCAN+rVV10": 21.6, "r²SCAN": 40.9, "PBEsol": 40.9, "LDA": 26.8, "one-shot HSE06": 54.8}}, "r²SCAN+rVV10_stress": {"about": "The film's stress beyond its crystal's, as the mean of its two faces. It's positive where a face would shrink, and x is along the cell's first axis.", "surface_stress_N_per_m": {"xx": -1.03, "yy": -2.94, "xy": 0.0}}, "levels_eV": {"the_top's_vacuum_over_the_bottom's": {"r²SCAN+rVV10": -0.98, "r²SCAN": -0.98, "PBEsol": -0.88, "LDA": -0.89}, "about_the_edges": "Against the vacuum beside each face. The film's own edges are its last filled and first empty levels, wherever in the film they lie. The crystal's edges are those of the bulk, placed by the mean potential at the middle layers' cations, so they leave out surface states and confinement.", "the_film's_own_edges": {"r²SCAN+rVV10": {"top": {"ionisation_energy": 7.34, "electron_affinity": 3.89}, "bottom": {"ionisation_energy": 8.31, "electron_affinity": 4.87}, "gap": 3.44}, "one-shot HSE06": {"top": {"ionisation_energy": 8.1, "electron_affinity": 3.45}, "bottom": {"ionisation_energy": 9.08, "electron_affinity": 4.42}, "gap": 4.66}}, "the_crystal's_edges": {"r²SCAN+rVV10": {"top": {"ionisation_energy": 8.18, "electron_affinity": 3.7}, "bottom": {"ionisation_energy": 9.15, "electron_affinity": 4.67}, "gap": 4.48}, "one-shot HSE06": {"top": {"ionisation_energy": 8.93, "electron_affinity": 3.23}, "bottom": {"ionisation_energy": 9.91, "electron_affinity": 4.2}, "gap": 5.7}}}, "r²SCAN+rVV10_structure": {"about": "Coordinations are Hoppe's effective ones, with their weighted bond lengths. An anion's charge is Bader's, with its hydrogens'. A face's anions are those down to 1.2 Å under its outer layer of cations.", "space_group_within_0.05_A": "Pc", "its_cut_leaves_two_like_faces": true, "the_crystal": {"coordination": 6.9, "bond_A": 2.141, "bader_charge_e": 2.67, "anions": ["8 O on 3 cations at 2.11 Å, -1.33 e", "8 O on 4 cations at 2.18 Å, -1.34 e"]}, "layers_of_cations_from_the_top": {"coordination": [5.0, 6.8, 6.8, 6.9, 6.8, 6.9, 6.7, 5.1], "bond_A": [2.063, 2.132, 2.141, 2.141, 2.141, 2.14, 2.134, 2.05], "bader_charge_e": [2.58, 2.66, 2.67, 2.67, 2.67, 2.67, 2.66, 2.58]}, "spacings_between_them_A": [2.553, 2.641, 2.615, 2.621, 2.622, 2.632, 2.516], "their_changes_from_the_crystal's_percent": [-2.5, 0.8, -0.2, 0.1, 0.1, 0.5, -3.9], "each_face's_anions_and_any_foreign_ones_inside": {"top": ["4 O on 2 cations at 1.99 Å, -1.23 e", "2 O on 3 cations at 2.14 Å, -1.34 e"], "bottom": ["4 O on 2 cations at 1.96 Å, -1.21 e", "2 O on 3 cations at 2.09 Å, -1.32 e", "2 O on 4 cations at 2.26 Å, -1.38 e"]}, "cell_A": [[5.063, 0.0, 0.0], [0.0, 10.023, 0.0], [0.0, 0.0, 34.5]], "fractional_positions": {"O": "0.4667 0.4970 0.7964; 0.0340 0.9972 0.7964; 0.5644 0.7828 0.7883; 0.9358 0.2828 0.7883; 0.0762 0.7101 0.7487; 0.4239 0.2102 0.7487; 0.9799 0.4815 0.7290; 0.5201 0.9816 0.7290; 0.0205 0.9796 0.7237; 0.4794 0.4796 0.7237; 0.9216 0.2196 0.7105; 0.5783 0.7196 0.7105; 0.3835 0.2874 0.6695; 0.1161 0.7873 0.6695; 0.9886 0.5209 0.6543; 0.5111 0.0209 0.6543; 0.0156 0.0264 0.6491; 0.4841 0.5264 0.6491; 0.6244 0.7911 0.6325; 0.8752 0.2911 0.6325; 0.3728 0.2113 0.5941; 0.1268 0.7113 0.5941; 0.4983 0.4765 0.5771; 0.0013 0.9765 0.5770; 0.4977 0.9771 0.5744; 0.0018 0.4771 0.5744; 0.8751 0.2086 0.5562; 0.6245 0.7086 0.5562; 0.3702 0.2886 0.5181; 0.1292 0.7886 0.5181; 0.9985 0.5223 0.5017; 0.5009 0.0222 0.5017; 0.0046 0.0233 0.4982; 0.4948 0.5233 0.4982; 0.6279 0.7915 0.4803; 0.8715 0.2915 0.4802; 0.3691 0.2107 0.4422; 0.1303 0.7107 0.4422; 0.9996 0.9758 0.4259; 0.4997 0.4759 0.4259; 0.4959 0.9763 0.4217; 0.0034 0.4763 0.4217; 0.8718 0.2082 0.4047; 0.6276 0.7082 0.4046; 0.3688 0.2852 0.3650; 0.1304 0.7851 0.3649; 0.9964 0.5244 0.3486; 0.5029 0.0244 0.3486; 0.0072 0.0214 0.3479; 0.4921 0.5215 0.3478; 0.8748 0.2887 0.3293; 0.6244 0.7887 0.3293; 0.4253 0.2334 0.2836; 0.0740 0.7334 0.2836; 0.0223 0.9818 0.2786; 0.4771 0.4817 0.2785; 0.9826 0.4796 0.2669; 0.5168 0.9796 0.2669; 0.5687 0.7140 0.2547; 0.9306 0.2141 0.2547; 0.4754 0.2116 0.2057; 0.0239 0.7116 0.2057; 0.0176 0.9875 0.2036; 0.4814 0.4875 0.2036", "Hf": "0.2456 0.3776 0.7657; 0.2547 0.8776 0.7657; 0.2713 0.1139 0.6953; 0.2285 0.6139 0.6953; 0.2452 0.3847 0.6187; 0.2544 0.8847 0.6187; 0.2475 0.1146 0.5430; 0.2519 0.6146 0.5430; 0.2448 0.3846 0.4671; 0.2545 0.8846 0.4671; 0.2549 0.6135 0.3911; 0.2444 0.1135 0.3911; 0.2673 0.8833 0.3159; 0.2320 0.3833 0.3159; 0.2606 0.6011 0.2361; 0.2387 0.1011 0.2361", "Zr": "0.8136 0.1201 0.7624; 0.6865 0.6201 0.7624; 0.7433 0.3839 0.6848; 0.7565 0.8840 0.6848; 0.7469 0.6160 0.6083; 0.7527 0.1160 0.6083; 0.7451 0.3841 0.5324; 0.7544 0.8841 0.5324; 0.7463 0.1158 0.4564; 0.7531 0.6158 0.4564; 0.7432 0.3840 0.3804; 0.7561 0.8840 0.3804; 0.7460 0.6129 0.3030; 0.7533 0.1129 0.3030; 0.8548 0.8499 0.2370; 0.6445 0.3499 0.2370"}}, "run_times": ["a crystal's r²SCAN+rVV10 relaxation in VASP, with steps from PET-MAD, 2 runs (12 to 24 atoms): 255 to 776 s each on 16 vCPUs (AMD EPYC).", "a search of the faces with the learned potential PET-MAD, 6 runs (96 atoms): 341 to 826 s each on 16 vCPUs (AMD EPYC, Intel Xeon).", "a film's r²SCAN+rVV10 relaxation in VASP, with steps from PET-MAD, 3 runs (96 atoms): 1,100 to 1,627 s each on 32 vCPUs (AMD EPYC, Intel Xeon).", "relaxations with the learned potential PET-MAD, 3 runs (96 atoms): 42 to 64 s each on 8 vCPUs (AMD EPYC, Intel Xeon).", "a film's single points in VASP, in r²SCAN+rVV10, r²SCAN, PBEsol and the LDA, with Bader's charges by critic2 (96 atoms): 2,122 s on 32 vCPUs (Intel Xeon).", "a film's one-shot HSE06 single point in VASP, after one in r²SCAN+rVV10 (96 atoms): 1,868 s on 32 vCPUs (AMD EPYC).", "a crystal's single points in VASP, in r²SCAN+rVV10, r²SCAN, PBEsol and the LDA, with Bader's charges by critic2 (24 atoms): 326 s on 8 vCPUs (Intel Xeon).", "a crystal's one-shot HSE06 single point in VASP, after one in r²SCAN+rVV10, 2 runs (24 atoms): 231 to 281 s each on 16 vCPUs (Intel Xeon).", "a crystal's single points in VASP, in r²SCAN+rVV10, r²SCAN, PBEsol and the LDA, with Bader's charges by critic2, 2 runs (12 to 24 atoms): 322 to 505 s each on 16 vCPUs (AMD EPYC).", "a crystal's one-shot HSE06 single point in VASP, after one in r²SCAN+rVV10 (12 atoms): 210 s on 8 vCPUs (AMD EPYC)."]}